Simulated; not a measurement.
{"formula": "Ba2Ag3AlSn4", "space_group": "P-4m2", "property": "orbital make-up of the electronic states", "method": {"name": "r²SCAN, with Löwdin's projections of the states", "program": "our DFT code", "known_error": "In our tests on 61 crystals, our DFT code and VASP agreed within 0.05 eV on a centre and 1 point on a share nine times in ten, but another choice of orbitals often changes a share by 10 to 60% of itself, and typically moves a centre by 0.1 eV, or by 0.3 for an early metal's d and 0.7 for a metal's p."}, "notes": ["Our DFT code projects the states on free atoms' orbitals, made orthogonal by Löwdin's method, and our own script averages over energy, so counts and shares are approximate.", "A shell's centre is the mean energy of the middle 80% of its filled states, over all its element's atoms, and its marks are the means around their 10% and 90% points. Its count includes its share of the bonds, so a formally empty shell has one too.", "Energies are from the Fermi level, and states are counted down to −12 eV, or −17 for Ba 5p, Al 3p, Sn 5s and Sn 5p. A shell may have gaps between its marks, so its centre is a mean and needn't be a level. Weight in a distant band can pull a mark far out, and the centre too.", "Densities of states are of both spins, and are converged to about 5%, except beside narrow peaks and in dips. Those at the Fermi level are averaged over about 0.1 eV, so beside a steep edge they take in its tail.", "The rest of the states lies in shells that aren't named, such as most elements' outer s, or in no orbital, as between the atoms. Most metals' empty p shells aren't projected on, so their neighbours' counts and shares take in part of that weight.", "The empty d shell of Ba is projected on for the shares, and not for the counts.", "The d shell of Ba is wide enough to take in part of the neighbours' states, so its weight at the Fermi level can be too high.", "These states are calculated without spin–orbit coupling, which would split Ba 5p and Sn 5p."], "values": {"filled_shells": {"Ba 5p": {"electrons_per_atom": 6.0, "centre_eV": -13.76, "lower_mark_eV": -13.9, "upper_mark_eV": -13.4}, "Ag 4d": {"electrons_per_atom": 9.8, "centre_eV": -5.05, "lower_mark_eV": -5.6, "upper_mark_eV": -4.1}, "Al 3p": {"electrons_per_atom": 2.2, "centre_eV": -3.58, "lower_mark_eV": -8.2, "upper_mark_eV": -1.0}, "Sn 5s": {"electrons_per_atom": 1.6, "centre_eV": -7.25, "lower_mark_eV": -9.1, "upper_mark_eV": -2.6}, "Sn 5p": {"electrons_per_atom": 3.2, "centre_eV": -2.44, "lower_mark_eV": -6.1, "upper_mark_eV": -0.5}}, "states_at_the_fermi_level_per_eV_per_atom": 0.41, "mean_states_per_eV_per_atom_in_ranges_from_the_fermi_level": {"−1.5 to 0 eV": 0.5, "−0.3 to 0 eV": 0.41, "0 to 0.3 eV": 0.3, "0 to 1.5 eV": 0.25}, "shares_at_the_fermi_level_percent": {"Sn 5p": 57, "Ba 5d": 19, "Ag 4d": 6, "Sn 5s": 5, "Al 3p": 3, "the rest": 10}, "states_at_the_fermi_level_per_eV_per_atom_of_its_element": {"Ba 5d": 0.4, "Ag 4d": 0.085, "Al 3p": 0.12, "Sn 5s": 0.048, "Sn 5p": 0.59}}, "structure": {"cell": {"a": 4.7, "c": 12.071}, "sites": [["Ba", "2g", 0, 0.5, 0.2464], ["Ag", "1a", 0, 0, 0], ["Ag", "2g", 0, 0.5, 0.638], ["Al", "1b", 0.5, 0.5, 0], ["Sn", "1c", 0.5, 0.5, 0.5], ["Sn", "1d", 0, 0, 0.5], ["Sn", "2g", 0, 0.5, 0.8686]], "relaxed_in": "r²SCAN", "starting_structure": "a calculated one from the Alexandria database"}, "ground_state": {"method": "r²SCAN", "program": "our DFT code", "energy_above_hull_meV_per_atom": 15, "magnetic_order": "none"}, "notes_on_the_results": {"notes": ["Within 1.5 eV of the Fermi level the density of states, per eV and atom and averaged over about 0.1 eV, is highest (0.65) at −1.20 eV. It stays above half of that from −2.83 to +0.08 eV, which reaches beyond those 1.5 eV. Within 1.5 eV of the Fermi level it is lowest (0.10) at +0.70 eV."]}, "run_times": {"this_property": ["Our DFT code, r²SCAN single point with density of states, 2 runs (10 atoms, 192 k-points, 1,176-point k-mesh for the density of states): 37 to 42 s each on 16 vCPUs (AMD EPYC).", "Of these, the runs added for the analysis of the shells (methods run: r²SCAN) used 9.9 vCPU-minutes.", "Of these, the runs added for the analysis of the Fermi level (methods run: r²SCAN) used 11 vCPU-minutes.", "A calculation may also rest on runs that weren't added for it."]}}